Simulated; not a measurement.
{"material": "amorphous AlN", "defect": "electrons trapped by the film itself, singly and as a closed-shell pair", "method": "These results are calculated by density functional theory, in the hybrid HSE06 unless a key names another functional. The film is modelled by 6 periodic cells, with no surface, which were chosen from 12 for a low energy and a wide gap. First the learned potential PET-MAD-S 1.6 quenched them from the melt at about 100 K/ps, with springs to keep hot anions from pairing. r²SCAN then aged each by keeping whichever of over 100 local disturbances lowered it, and r²SCAN+rVV10 relaxed it to zero stress. Plain r²SCAN then relaxed its atoms once more. Each site is one cell, with the deepest trap that was found in it at each charge. A pair can lie elsewhere than a single carrier, or switch several bonds, so U needn't be one trap's. Our plane-wave PAW DFT code relaxed each charge at fixed volume and spin, first in r²SCAN (500 eV) from distorted starts and from the neighbouring charges' structures, and then in HSE06 (450 eV) from the best of those, at the k-point (¼, ¼, ¼), with Γ too for the band edges. Spin–orbit coupling and zero-point motion are left out. Charged cells have Kumagai and Oba's correction, and vertical levels that of Gake et al., both in our own code, with the film's dielectric constants from perturbation theory in r²SCAN, at Γ in one to three of its cells.", "known_error": "In our tests, mostly on vacancies, H and main-group guests in oxides and nitrides, a site's thermodynamic level in HSE06 moved by 0.05 eV in VASP at the same structures (root mean square), by 0.2 in a cell four times as large, and by 0.2 with 60% more starts, which moved a mean of six sites by 0.1. Most hardly moved, and a few by 1 eV or more. Those starts moved HSE06's vertical levels by 0.4 eV, and formation energies in both HSE06 and r²SCAN by 0.2, apart from two sites in Si₃N₄. Where we compared them, HSE06's gaps of such cells lay from about 1.5 eV under measured ones (SiO₂ and AlN) to about 1 over (Nb₂O₅), so whether a level near an edge is in a real film's gap isn't settled.", "check_against_measurements": "We found no measured level of an identified defect in an amorphous nitride. In HSE06, eleven vertical levels in amorphous oxides were 0.9 eV from measured absorption, photoemission and detrapping energies (root mean square), which misses our bar of 0.6, though an absorption also has the attraction that these leave out. The error in a change was 1.2 eV, against 2.1 for predicting none. HSE06's thermodynamic levels in two silicate glasses failed against redox potentials in melts: under 80% of pairs were in order, and changes were worse than predicting none. A melt compensates each charge and these cells don't, and the errors follow the defect's charge, by about 1 eV for each unit.", "definitions": "A level is the Fermi level at which two relaxed charges are equal in energy, whatever barrier lies between them. A vertical level keeps the atoms of its first charge, and has no attraction between electron and hole. Each method's edges are its own highest filled and lowest empty levels of the same cell with nothing added. They can be tail states, and they and the film's own traps can lie on the miscoordinated atoms that a fast quench leaves. U is the level at which a charge gains an electron less that at which it loses one. A carrier counts as spread if under about half of it lies in a sphere of 15 atoms' volume. So small a cell can't hold a shallow, hydrogen-like state. A state with no unpaired electron is spin-restricted. Each method has its own state of each charge, which is the lowest that it found, except that one with a spread carrier has to be 0.7 eV lower to count. Charges that weren't tried can be lower, as the film itself can trap further carriers. A bond is any contact within 0.45 Å of the covalent radii's sum that no third atom bridges at over 80°. An atom's spin or share is that in its Voronoi cell.", "charges_tried": ["0", "−1", "−2"], "site": "3 of 6", "the_host_cells_atoms_by_number_of_bonds_in_r2scan": {"Al": {"4": 52, "5": 2}, "N": {"3": 3, "4": 48, "5": 3}}, "structure_before_relaxing_made_from_the_r2scan_host": {"lattice_angstrom": [[10.705, 0.008, -0.05], [0.007, 10.596, -0.036], [-0.052, -0.034, 10.426]], "positions_angstrom": {"Al1": [0.18, 5.6, 6.19], "Al2": [9.74, 8.95, 0.03], "Al3": [0.81, 7.41, 4.49], "Al4": [8.64, 6.79, 5.51], "Al5": [7.85, 10.58, 8.71], "Al6": [9.98, 5.23, 3.28], "Al7": [3.62, 3.82, 0.92], "Al8": [7.0, 4.4, 2.62], "Al9": [1.84, 9.58, 0.05], "Al10": [10.07, 8.92, 7.12], "Al11": [5.59, 8.86, 8.34], "Al12": [6.46, 2.64, 7.84], "Al13": [5.96, 7.33, 3.9], "Al14": [3.19, 8.7, 2.7], "Al15": [0.47, 6.68, 9.17], "Al16": [4.3, 9.15, 5.43], "Al17": [2.91, 1.41, 4.51], "Al18": [7.41, 5.04, 7.98], "Al19": [2.12, 4.31, 3.84], "Al20": [-0.01, 2.29, 3.28], "Al21": [10.33, 1.39, 9.77], "Al22": [5.8, 7.03, 6.64], "Al23": [6.03, 1.78, 0.34], "Al24": [1.86, 9.56, 5.66], "Al25": [9.73, 3.55, 8.34], "Al26": [4.44, 5.4, 8.62], "Al27": [6.27, 4.8, 10.29], "Al28": [8.94, 8.24, 2.96], "Al29": [2.64, 1.92, 9.81], "Al30": [7.32, 9.58, 5.58], "Al31": [3.19, 8.3, 8.06], "Al32": [1.85, 4.06, 8.41], "Al33": [8.57, 0.94, 3.85], "Al34": [0.53, 4.23, 0.77], "Al35": [9.81, 0.95, 6.47], "Al36": [3.13, 6.24, 6.01], "Al37": [1.28, 0.94, 7.89], "Al38": [5.68, 10.45, 3.06], "Al39": [5.76, 1.91, 4.73], "Al40": [8.4, 3.54, 5.39], "Al41": [3.64, 7.24, 0.07], "Al42": [3.62, 3.23, 6.63], "Al43": [4.62, 9.96, 0.2], "Al44": [8.93, 6.2, 0.75], "Al45": [4.25, 5.97, 2.02], "Al46": [0.58, 10.03, 2.76], "Al47": [4.13, 0.78, 7.37], "Al48": [8.62, 3.26, 1.11], "Al49": [0.91, 7.22, 1.64], "Al50": [5.06, 4.71, 4.13], "Al51": [3.23, 1.11, 2.06], "Al52": [6.83, 8.67, 0.51], "Al53": [8.11, 7.39, 8.66], "Al54": [8.48, 0.32, 1.46], "N55": [9.85, 3.17, 10.23], "N56": [0.58, 10.27, 6.71], "N57": [6.72, 3.4, 0.99], "N58": [0.59, 3.99, 2.74], "N59": [9.0, 1.91, 2.27], "N60": [4.45, 5.41, 0.15], "N61": [7.79, 5.81, 9.69], "N62": [6.46, 10.6, 1.27], "N63": [7.19, 8.9, 9.14], "N64": [4.9, 6.19, 5.27], "N65": [6.61, 1.32, 9.07], "N66": [4.46, 1.24, 3.45], "N67": [10.4, 7.02, 3.04], "N68": [0.54, 9.0, 1.15], "N69": [2.75, 3.11, 5.08], "N70": [5.2, 2.13, 6.54], "N71": [2.11, 7.81, 9.44], "N72": [4.82, 8.82, 3.64], "N73": [5.82, 8.92, 6.45], "N74": [8.43, 8.01, 1.15], "N75": [1.66, 8.97, 3.89], "N76": [5.11, 8.23, 0.43], "N77": [7.69, 7.96, 4.39], "N78": [6.9, 0.4, 4.43], "N79": [9.37, 5.09, 5.05], "N80": [5.91, 5.89, 2.78], "N81": [3.18, 10.01, 1.32], "N82": [4.1, 2.0, 0.57], "N83": [2.02, 3.67, 10.25], "N84": [10.42, 1.91, 7.93], "N85": [4.74, 7.16, 8.19], "N86": [9.12, 0.07, 10.19], "N87": [3.3, 0.11, 5.81], "N88": [2.81, 7.11, 1.82], "N89": [0.28, 5.02, 7.99], "N90": [6.64, 3.56, 4.31], "N91": [1.51, 1.14, 3.07], "N92": [8.14, 3.51, 7.27], "N93": [2.87, 8.1, 6.28], "N94": [10.35, 7.49, 5.97], "N95": [7.57, 6.6, 7.03], "N96": [9.39, 10.05, 2.99], "N97": [3.17, 4.89, 7.42], "N98": [8.66, 4.9, 2.04], "N99": [3.66, 4.38, 2.74], "N100": [1.35, 0.59, 9.76], "N101": [5.85, 4.27, 8.54], "N102": [9.58, 2.03, 4.94], "N103": [4.12, 9.98, 8.68], "N104": [2.76, 2.12, 7.95], "N105": [9.89, 8.01, 8.79], "N106": [0.11, 6.04, 0.43], "N107": [8.57, 10.18, 6.89], "N108": [1.65, 5.79, 4.98]}}, "gap_in_hse06_ev": 3.42, "gap_in_r2scan_ev": 2.65, "levels": [{"charges": "0/−1", "above_valence_edge_in_hse06_ev": 3.27, "below_conduction_edge_in_hse06_ev": 0.15, "above_valence_edge_in_r2scan_ev": 2.59}, {"charges": "−1/−2", "above_valence_edge_in_hse06_ev": 3.08, "below_conduction_edge_in_hse06_ev": 0.34, "above_valence_edge_in_r2scan_ev": 2.58}, {"charges": "0/−2", "above_valence_edge_in_hse06_ev": 3.18, "below_conduction_edge_in_hse06_ev": 0.25, "above_valence_edge_in_r2scan_ev": 2.58}], "vertical_levels": [{"from_charge": "−1", "to_charge": "0", "above_valence_edge_in_hse06_ev": 1.94, "below_conduction_edge_in_hse06_ev": 1.49}, {"from_charge": "−1", "to_charge": "−2", "above_valence_edge_in_hse06_ev": 4.28, "below_conduction_edge_in_hse06_ev": -0.86, "notes_on_hse06": ["Here it lies within the conduction band."]}, {"from_charge": "−2", "to_charge": "−1", "above_valence_edge_in_hse06_ev": 2.01, "below_conduction_edge_in_hse06_ev": 1.41}], "u_by_charge_in_hse06_ev": {"−1": -0.19}, "states_in_hse06": [{"charge": "0", "unpaired_electrons": 0, "lowest_of_the_charges_tried_at_fermi_levels": "below 3.18 eV", "unpaired_electrons_tried_in_either_method": [0], "starts": {"HSE06": 1, "r²SCAN": 2}, "largest_force_ev_per_angstrom": 0.023}, {"charge": "−1", "unpaired_electrons": 1, "carriers": "bound", "correction_included_in_hse06_ev": 0.17, "atoms_with_most_spin": [{"atom": "Al50", "spin": 0.33, "bonds": "N at 1.90, N at 1.99, N at 2.03, N at 2.24 Å"}, {"atom": "Al42", "spin": 0.17, "bonds": "N at 1.83, N at 1.93, N at 1.97, N at 2.05 Å"}], "other_minima": [{"uncorrected_energy_over_this_in_hse06_ev": 0.27, "unpaired_electrons": 1}, {"uncorrected_energy_over_this_in_hse06_ev": 0.47, "unpaired_electrons": 1}, {"uncorrected_energy_over_this_in_hse06_ev": 0.69, "unpaired_electrons": 1}], "unpaired_electrons_tried_in_either_method": [1], "starts": {"HSE06": 6, "r²SCAN": 14}, "largest_force_ev_per_angstrom": 0.023, "relaxed_positions_of_atoms_that_moved_over_0.15_angstrom": {"Al42": [3.59, 3.28, 6.44], "Al50": [5.1, 4.71, 4.32], "N64": [4.95, 6.33, 5.28], "N69": [2.32, 2.95, 5.16]}}, {"charge": "−2", "unpaired_electrons": 0, "carriers": "bound", "lowest_of_the_charges_tried_at_fermi_levels": "above 3.18 eV", "correction_included_in_hse06_ev": 0.68, "shortest_new_or_shortened_unbridged_contacts_between_the_films_cations": ["Al42–Al50 at 2.63 Å"], "trapped_pairs": [{"what": "a pair of electrons", "mainly_on": [{"atom": "Al50", "share": 0.28, "bonds": "N at 1.88, N at 1.99, N at 2.03, Al at 2.63 Å"}, {"atom": "Al42", "share": 0.16, "bonds": "N at 1.85, N at 1.95, N at 2.01, N at 2.32, Al at 2.63 Å"}, {"atom": "N69", "share": 0.11, "bonds": "Al at 1.79, Al at 1.85, Al at 1.85 Å"}]}], "unpaired_electrons_tried_in_either_method": [0], "starts": {"HSE06": 1, "r²SCAN": 22}, "largest_force_ev_per_angstrom": 0.017, "relaxed_positions_of_atoms_that_moved_over_0.15_angstrom": {"Al7": [3.56, 3.77, 0.72], "Al11": [5.54, 8.89, 8.53], "Al22": [5.88, 7.21, 6.74], "Al32": [1.9, 3.92, 8.24], "Al42": [3.67, 3.4, 6.22], "Al43": [4.51, 10.15, 0.16], "Al45": [4.06, 5.72, 2.15], "Al50": [5.25, 4.77, 4.62], "N64": [5.03, 6.48, 5.35], "N69": [2.23, 2.92, 5.16], "N73": [5.82, 9.06, 6.56], "N76": [5.11, 8.42, 0.25], "N80": [5.72, 5.78, 2.92], "N82": [4.12, 1.88, 0.46], "N83": [1.98, 3.58, 10.11], "N90": [6.81, 3.56, 4.36], "N99": [3.29, 4.14, 2.45]}}]}